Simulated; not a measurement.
{"formula": "Ba4O3F", "space_group": "Pm-3m", "property": "plasma frequency and Fermi velocity", "method": {"name": "r²SCAN", "program": "The DFT code and BoltzTraP2 26.3.1", "known_error": "In our tests on 28 metals, its plasma frequencies missed the measured ones by 13% in the median and were mostly too high, most of all in the magnets Fe and FeSn, at 1.7 and 2.6 times the measured."}, "notes": ["BoltzTraP2 interpolated the bands from 60 irreducible k-points. The sums over the Fermi surface are at 300 K, without spin–orbit coupling. The plasma frequency is Drude's, unscreened. All electrons are taken to have one mean free path λ, which isn't calculated. Correlations that make electrons heavier are left out."], "values": {"plasma_frequency_eV": 3.45, "rms_fermi_velocity_1e5_m_per_s": 6.4, "resistivity_times_mean_free_path_1e-16_ohm_m2": 26.9}, "structure": {"cell": {"a": 5.528}, "sites": [["Ba", "1a", 0, 0, 0], ["Ba", "3c", 0, 0.5, 0.5], ["O", "3d", 0.5, 0, 0], ["F", "1b", 0.5, 0.5, 0.5]], "relaxed_in": "r²SCAN", "starting_structure": "a calculated one from the Alexandria database"}, "ground_state": {"method": "r²SCAN", "program": "dft", "energy_above_hull_meV_per_atom": 85, "magnetic_order": "none"}, "notes_on_the_results": {"notes": ["On their own k-mesh, these sums have 0.24 states per eV and atom at the Fermi level."]}, "run_times": {"this_property": ["r²SCAN single point with band energies, 2 runs (8 atoms, 256 k-points): 9 s (bands at 28 k-points) and 10 s (bands at 60 k-points) on 4 vCPUs (AMD EPYC).", "r²SCAN single point with band energies (8 atoms, 256 k-points, bands at 320 k-points): 8 s on 16 vCPUs (AMD EPYC).", "BoltzTraP2, band interpolation and Boltzmann transport, 2 runs (8 atoms, 4 bands): 4 s (28 irreducible k-points) and 4 s (60 irreducible k-points) on 4 vCPUs (Intel Xeon).", "Together these used 3.9 vCPU-minutes."]}}